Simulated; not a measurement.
{"step": "Rh(hfac)(CO)* → Rh(hfac)* + CO*", "abbreviations": {"hfac": "hexafluoroacetylacetonate, C5HO2F6"}, "face": "Rh(211)", "about": "Part of a network of reactions for the thermal atomic layer deposition of Rh on itself. The slab was cut from the crystal at rev-vdW-DF2's lattice (a = 3.811 Å), and is 8.4 Å thick, with its lowest 50% of atoms held. It has (111) terraces three atoms wide, between (100) steps. In rev-vdW-DF2's tests of this slab with Cl, CO and an adatom, a finer k-mesh than the energies' moved an energy of adsorption by up to 0.02 eV (1.3%), a wider cell (where the site was the same) by 0.006 eV (0.4%), and more held layers by 0.03 eV (1.7%), where the percentages are of those energies' mean size. The clean slab has no moment in rev-vdW-DF2, but r²SCAN+rVV10 has a magnetic state that is 2 meV an atom lower, which isn't used.", "method": "Plane-wave PAW DFT in our DFT code. rev-vdW-DF2 made the structures and vibrations, from starts that learned potentials proposed, and r²SCAN+rVV10, optB88-vdW and RPBE are single points on those structures. optB88-vdW is close kin to rev-vdW-DF2, so their agreement shows little, and RPBE has no dispersion, so it binds large fragments too weakly. A star marks what is adsorbed. Each fragment is alone in its cell on a clean face, where a film that grows is crowded and rough. Energies are electronic, with no zero-point energy unless they say so. The slab is Rh120, with its lowest 60 atoms held, in a cell of 1.78 nm² by 25 Å, with a dipole correction. Its k-mesh is 2×2 shifted for structures and 2×2 shifted for energies, which are extrapolated from a Gaussian smearing of 0.2 eV. Each energy had a search for lower electronic states. rev-vdW-DF2's also tested for a magnet, and the other methods have spin only where it found one. Wavenumbers are with the slab held still, so by the reduced mass the stretch of a bond to one of its atoms is too low, by up to about half where that atom is much the lighter. Reactants and products are each at their lowest found, and apart, from runs that aren't among those timed here. Atoms count as bonded within 1.22 times the sum of their covalent radii plus 0.1 Å, and hollows of different stacking aren't told apart.", "search": "The learned potential PET-MAD began 18 scans and 40 guesses with the bonds half made, and refined the lowest, which it also tried at 24 other places. Another learned potential climbed from 32 copies of the lowest tops. DFT tried 3 of the lowest paths, and a lower one may exist. Moves between sites and conformers are taken to be faster than the step. One calculator jumped between all these structures, which is the likely cause of any warning on its trajectory's energy.", "known_errors": ["Against 15 barriers of small molecules on Ru, Rh, Ir and NiAl, derived from measurements (three are those of functionals that match molecular beams, one of them RPBE), the mean absolute error was 0.41 eV (46% of the mean size) in rev-vdW-DF2, 0.50 (55%) in r²SCAN+rVV10, 0.35 (39%) in optB88-vdW and 0.16 (18%) in RPBE. On average rev-vdW-DF2 put the 7 from the gas 0.56 eV (77%) too low, the 5 splittings on the surface 0.29 eV (31%) too low and the 3 recombinations 0.28 eV (22%) too high. In rev-vdW-DF2, 29 differences between them of over 0.2 eV (0.87 on average) were 58% off, and 86% had the right sign. So rev-vdW-DF2 missed our pass mark (0.2 eV and 25%, with differences under 50% off and 85% right in sign). RPBE met it. Trends between faces are barely tested. No measured case had a halogen, a precursor or a large ligand, or was on Mo or a silicide.", "In all 26 whole reactions that were checked against tabulated enthalpies (of metal halides, carbonyls and RuO₄), all four methods put the way from the gaseous precursor to the film too far uphill, by a mean 1.6 to 1.9 eV a molecule (47% to 57% of the mean size). Their spread doesn't show this error, and how it's shared among the steps is unknown.", "A random 162 steps were searched again on PET-MAD alone, about three times as hard and from another seed. In rev-vdW-DF2 its top was over 0.1 eV lower (about 14% of a typical barrier) in 24, and that much higher in 11. Only 10 of the lower ones were converged saddles that lead to the products, and those were at most 0.5 eV lower.", "As a test of the program alone, VASP made r²SCAN+rVV10 single points on the same structures for 1099 steps of smaller fragments without spin. Its barriers differed from our DFT code's by a mean 0.004 eV (0.6% of their mean size), and by at most 0.03."], "outcome": "The top is a saddle that was converged on DFT's forces, with a negative curvature along its mode. DFT relaxations from its two sides gave the structures before and after it. Those could stop at 0.05 eV/Å, so either may be a shelf and no true minimum.", "top_above_the_reactants_eV": {"rev-vdW-DF2": 0.13, "r²SCAN+rVV10": 0.14, "optB88-vdW": 0.12, "RPBE": 0.09, "range": "0.05 eV, 42% of their mean size (0.02 eV without RPBE)"}, "reaction_energy_eV": {"rev-vdW-DF2": -0.17, "r²SCAN+rVV10": -0.2, "optB88-vdW": -0.12, "RPBE": -0.15, "range": "0.08 eV, 50% of their mean size (0.08 eV without RPBE)", "signs": "agree"}, "rates": {"about": "By transition-state theory, at kT/h over the highest in free energy of the top and the two sides, with no tunnelling, diffusion or count of equivalent paths. Where two fragments meet, a constant is per site, and is to be multiplied by both coverages. The adsorbate's atoms vibrate harmonically on a rigid slab, with imaginary modes and those under 50 cm⁻¹ raised to that, which understates the entropy of what is loosely bound.", "°C": [200, 300, 400], "forward": {"rev-vdW-DF2_zero_point_change_to_the_top_eV": -0.01, "rev-vdW-DF2_prefactor_over_the_top_at_300_°C_per_s": "5.3e+12", "log10_rate_constant_per_s": {"rev-vdW-DF2": [11.4, 11.7, 11.9], "r²SCAN+rVV10": [11.4, 11.6, 11.8], "optB88-vdW": [11.6, 11.8, 12.0], "RPBE": [11.9, 12.1, 12.2], "range": [0.5, 0.5, 0.4], "range_without_RPBE": [0.2, 0.2, 0.2]}}, "backward": {"rev-vdW-DF2_zero_point_change_to_the_top_eV": -0.03, "rev-vdW-DF2_prefactor_over_the_top_at_300_°C_per_s": "2.1e+13", "log10_rate_constant_per_s": {"rev-vdW-DF2": [10.4, 10.9, 11.3], "r²SCAN+rVV10": [10.0, 10.6, 11.1], "optB88-vdW": [11.0, 11.5, 11.8], "RPBE": [11.1, 11.5, 11.8], "range": [1.1, 0.9, 0.7], "range_without_RPBE": [1.0, 0.9, 0.7]}}}, "in_rev-vdW-DF2": {"apart": {"Rh(hfac)(CO)*": "Rh to 5 Rh; C to 1 Rh (×3); O to 1 Rh", "Rh(hfac)*": "Rh to 5 Rh; O to 1 Rh; C to 1 Rh (×2)", "CO*": "C to 2 Rh"}, "along_the_path": {"before": {"eV_against_the_top_on_the_structures_mesh": -0.13, "parting_Rh1–C2_Å": 1.99, "bonded": "Rh to 5 Rh; C to 1 Rh (×3); O to 1 Rh"}, "top": {"eV_against_the_top_on_the_structures_mesh": 0.0, "parting_Rh1–C2_Å": 2.41, "bonded": "Rh to 5 Rh; C to 1 Rh (×3); O to 1 Rh"}, "after": {"eV_against_the_top_on_the_structures_mesh": -0.13, "parting_Rh1–C2_Å": 3.3, "bonded": "Rh to 5 Rh; C to 1 Rh (×3); O to 1 Rh"}}, "at_the_top": {"bonds_to_the_slab_Å": {"Rh1–Rh(s)": [2.59, 2.6, 2.66, 2.67, 2.7], "C2–Rh(s)": [1.88], "C6–Rh(s)": [2.21], "C8–Rh(s)": [2.21], "O9–Rh(s)": [2.0]}, "own_bonds_Å": {"Rh1–C2": 2.41, "C2–O3": 1.16, "Rh1–O4": 2.1, "O4–C5": 1.26, "C5–C6": 1.43, "C6–C8": 1.45, "C8–O9": 1.32, "C8–C10": 1.54, "C10–F11": 1.35, "C10–F12": 1.36, "C10–F13": 1.36, "C5–C14": 1.55, "C14–F15": 1.36, "C14–F16": 1.35, "C14–F17": 1.36}, "bader_charge_e": -0.81, "bader_charges_e": {"Rh1": 0.28, "C2": 0.88, "O3": -1.08, "O4": -1.08, "C5": 0.84, "C6": -0.09, "C8": 0.63, "O9": -0.98, "C10": 1.75, "F11": -0.64, "F12": -0.61, "F13": -0.64, "C14": 1.75, "F15": -0.64, "F16": -0.64, "F17": -0.61}, "work_function_eV": {"clean": 5.14, "with_it": 5.58}, "d_band_centre_of_the_bonded_atoms_when_clean_eV": -1.72, "largest_move_of_a_slab_atom_Å": 0.14, "wavenumbers_cm-1": "171i 26 30 36 43 46 54 59 77 97 102 116 133 169 196 200 218 230 265 294 325 351 359 384 407 417 442 483 506 542 559 620 641 669 708 771 825 871 998 1063 1069 1078 1108 1113 1170 1210 1283 1417 1448 1910 3070", "structure_Å": "Rh1 0.00 0.00 0.81; C2 -1.97 0.82 1.94; O3 -1.92 0.89 3.10; O4 1.61 -0.12 2.16; C5 2.55 -0.94 2.34; C6 3.96 -0.69 2.24; H7 4.59 -1.49 2.65; C8 4.61 0.59 2.06; O9 4.00 1.76 2.01; C10 6.05 0.69 2.62; F11 6.74 1.70 2.06; F12 5.99 0.93 3.96; F13 6.75 -0.46 2.45; C14 2.14 -2.33 2.90; F15 3.08 -3.29 2.70; F16 0.98 -2.76 2.35; F17 1.95 -2.22 4.23; Rh(s) 0.30 -1.31 -1.40; Rh(s) -0.25 1.37 -1.39; Rh(s) 2.13 0.47 -0.72; Rh(s) -2.44 0.94 0.12; Rh(s) -1.87 -1.73 0.03; Rh(s) 4.52 -0.45 0.12; Rh(s) 3.99 2.22 0.06"}}, "notes": ["Whatever has over nine atoms other than H is in a wider cell than the rest. Each energy is taken against its own cell's clean slab."], "run_times": ["a search for a fragment's poses with the learned potential PET-MAD (137 atoms): 1,589 s on 16 vCPUs (Intel Xeon).", "a search for a step's saddles with the learned potential PET-MAD (137 atoms): 1,482 s on 16 vCPUs (AMD EPYC).", "rev-vdW-DF2 search for a saddle and its ends in our DFT code, with the learned potential PET-MAD choosing the steps (137 atoms): 2,341 s on 16 vCPUs (AMD EPYC).", "rev-vdW-DF2 relaxation of a slab in our DFT code (120 atoms): 124 s on 16 vCPUs (AMD EPYC).", "rev-vdW-DF2 single point on a slab in our DFT code, with a search for lower electronic states, 3 runs (120 to 137 atoms): 351 to 678 s each on 16 vCPUs (AMD EPYC, Intel Xeon).", "r²SCAN+rVV10 single point on a slab in our DFT code, with a search for lower electronic states, 2 runs (120 to 137 atoms): 295 to 415 s each on 16 vCPUs (AMD EPYC, Intel Xeon).", "optB88-vdW single point on a slab in our DFT code, with a search for lower electronic states, 2 runs (120 to 137 atoms): 85 to 212 s each on 16 vCPUs (AMD EPYC, Intel Xeon).", "RPBE single point on a slab in our DFT code, with a search for lower electronic states, 2 runs (120 to 137 atoms): 75 to 174 s each on 16 vCPUs (AMD EPYC, Intel Xeon).", "searches for saddles and their ends with a learned potential, and not DFT (137 atoms): 25 s on one shared H100.", "rev-vdW-DF2 force constants of an adsorbate by finite differences in our DFT code, 3 runs (137 atoms): 1,802 to 2,456 s each on 16 vCPUs (AMD EPYC, Intel Xeon)."]}